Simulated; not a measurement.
{"material": "amorphous Sc₀.₇Si₀.₃O₁N₀.₄₃ on GaN", "family": "amorphous insulators on GaN and silicon carbide", "design": {"channel": "GaN", "host": "Sc", "guest": "Si", "share": 0.3, "nitrogen": 0.3}, "what": "one periodic stack of amorphous Sc₀.₇Si₀.₃O₁N₀.₄₃ and GaN(0001), with two interfaces", "formula": "Ga120Sc35H18N143O57Si15", "method": "Quenched from the melt with the learned potential PET-MAD, and partly relaxed in r²SCAN with the channel's inner planes held. The barriers use this stack's line-up, HSE06 edges for the channel, and dielectric-dependent PBE0 edges for the vibrating glass. The channel is two mirrored halves, whose backs are capped with hydrogen and face each other across a gap.", "check_against_measurements": {"summary": "Barriers for holes were compared with 18 photoemission values from three groups, mostly of simple oxides on GaN. A change of insulator within one group's values was 0.63 eV off, against 1.03 eV for predicting no change, but among the metal oxides alone it was hardly better than predicting no change. Barriers for electrons failed the same check (1.6 eV off, no better than no change), and oxynitrides, the interface's own dipole and the other properties are unchecked.", "properties": {"barrier for holes": {"bar": "missed, with an error in a change of 0.63 eV, where 0.5 was allowed and predicting no change gives 1.03", "least_change_taken_as_resolved": "0.65 eV"}}, "failed": {"barrier for electrons": "an error in a change of 1.63 eV, against a bar of 0.50 and 1.60 for predicting no change"}}, "known_limit": "Against 12 measured cases on GaN and SiC, ten of this method's conduction edges were within about 0.8 eV, as often high as low. MgO's was about 3 eV too low, and that of an oxide of Al and Ti 1.5 eV too high. So a change in the barrier for electrons between insulators was no better than predicting none.", "caveats": ["By our own rule, a cell is partly crystallised if its cations' strongest Bragg peak is over half a perfect crystal's. Glassy ones have 0.15 to 0.4 of it, and some lie between.", "The hybrid's gaps of these glasses can miss those of real films by about 2 eV either way. Silica's is 9.9 eV against a measured 8.9 (Afanas'ev and Stesmans, 2000), and MgO's barriers on GaN are 2.3 eV for holes and 0.1 for electrons, against a measured 1.2 and 2.8 (Supardan and colleagues, 2019)."], "quench_ps": 13.8, "partly_crystallised": false, "strongest_bragg_peak_of_the_cations": 0.169, "barriers_ev": {"electrons": 2.07, "holes": -0.373}, "r2scan_gap_at_one_k_point_ev": 1.39, "largest_force_left_ev_angstrom": 0.097, "structure_from_learned_potential": {"lattice_angstrom": [[9.567, 5.524, 0.0], [-9.567, 5.524, 0.0], [0.0, 0.0, 46.491]], "sites_fractional": [["Ga", 0.001, 0.5066, 0.6026], ["Ga", 0.1658, 0.8369, 0.6029], ["Ga", 0.0057, 0.0031, 0.6033], ["Ga", 0.1613, 0.3353, 0.6038], ["Ga", 0.3334, 0.6614, 0.6017], ["Ga", 0.3387, 0.1717, 0.6028], ["Ga", 0.5125, 0.519, 0.6071], ["Ga", 0.6729, 0.8453, 0.6006], ["Ga", 0.4941, 0.9971, 0.6019], ["Ga", 0.6688, 0.3388, 0.6016], ["Ga", 0.839, 0.6788, 0.6062], ["Ga", 0.837, 0.1738, 0.6047], ["N", 0.17, 0.6689, 0.5895], ["N", 0.3322, 0.0038, 0.5884], ["N", 0.1708, 0.1723, 0.5902], ["N", 0.3362, 0.4965, 0.5907], ["N", 0.4988, 0.8325, 0.5892], ["N", 0.5047, 0.3456, 0.5913], ["N", 0.6734, 0.6762, 0.5895], ["N", 0.8435, 0.0132, 0.5897], ["N", 0.6663, 0.1668, 0.5903], ["N", 0.8339, 0.5092, 0.5902], ["N", 0.0009, 0.8373, 0.5885], ["N", 0.9987, 0.3381, 0.5892], ["Ga", 0.167, 0.6671, 0.5474], ["Ga", 0.3324, 0.0002, 0.547], ["Ga", 0.167, 0.1672, 0.5479], ["Ga", 0.3343, 0.4988, 0.5481], ["Ga", 0.4997, 0.833, 0.547], ["Ga", 0.5003, 0.3357, 0.5482], ["Ga", 0.6679, 0.6667, 0.5479], ["Ga", 0.8359, 0.0028, 0.5475], ["Ga", 0.667, 0.1664, 0.5477], ["Ga", 0.8338, 0.5024, 0.5479], ["Ga", 0.9993, 0.8332, 0.5474], ["Ga", 0.9997, 0.3336, 0.5475], ["N", 0.0, 0.5, 0.5339], ["N", 0.1667, 0.8333, 0.5339], ["N", 0.0, 0.0, 0.5339], ["N", 0.1667, 0.3333, 0.5339], ["N", 0.3333, 0.6667, 0.5339], ["N", 0.3333, 0.1667, 0.5339], ["N", 0.5, 0.5, 0.5339], ["N", 0.6667, 0.8333, 0.5339], ["N", 0.5, 0.0, 0.5339], ["N", 0.6667, 0.3333, 0.5339], ["N", 0.8333, 0.6667, 0.5339], ["N", 0.8333, 0.1667, 0.5339], ["Ga", 0.0, 0.5, 0.4918], ["Ga", 0.1667, 0.8333, 0.4918], ["Ga", 0.0, 0.0, 0.4918], ["Ga", 0.1667, 0.3333, 0.4918], ["Ga", 0.3333, 0.6667, 0.4918], ["Ga", 0.3333, 0.1667, 0.4918], ["Ga", 0.5, 0.5, 0.4918], ["Ga", 0.6667, 0.8333, 0.4918], ["Ga", 0.5, 0.0, 0.4918], ["Ga", 0.6667, 0.3333, 0.4918], ["Ga", 0.8333, 0.6667, 0.4918], ["Ga", 0.8333, 0.1667, 0.4918], ["N", 0.1667, 0.6667, 0.478], ["N", 0.3333, 1.0, 0.478], ["N", 0.1667, 0.1667, 0.478], ["N", 0.3333, 0.5, 0.478], ["N", 0.5, 0.8333, 0.478], ["N", 0.5, 0.3333, 0.478], ["N", 0.6667, 0.6667, 0.478], ["N", 0.8333, 1.0, 0.478], ["N", 0.6667, 0.1667, 0.478], ["N", 0.8333, 0.5, 0.478], ["N", 0.0, 0.8333, 0.478], ["N", 1.0, 0.3333, 0.478], ["Ga", 0.1667, 0.6667, 0.4359], ["Ga", 0.3333, 1.0, 0.4359], ["Ga", 0.1667, 0.1667, 0.4359], ["Ga", 0.3333, 0.5, 0.4359], ["Ga", 0.5, 0.8333, 0.4359], ["Ga", 0.5, 0.3333, 0.4359], ["Ga", 0.6667, 0.6667, 0.4359], ["Ga", 0.8333, 1.0, 0.4359], ["Ga", 0.6667, 0.1667, 0.4359], ["Ga", 0.8333, 0.5, 0.4359], ["Ga", 0.0, 0.8333, 0.4359], ["Ga", 1.0, 0.3333, 0.4359], ["N", 0.0, 0.5, 0.4221], ["N", 0.1667, 0.8333, 0.4221], ["N", 0.0, 0.0, 0.4221], ["N", 0.1667, 0.3333, 0.4221], ["N", 0.3333, 0.6667, 0.4221], ["N", 0.3333, 0.1667, 0.4221], ["N", 0.5, 0.5, 0.4221], ["N", 0.6667, 0.8333, 0.4221], ["N", 0.5, 0.0, 0.4221], ["N", 0.6667, 0.3333, 0.4221], ["N", 0.8333, 0.6667, 0.4221], ["N", 0.8333, 0.1667, 0.4221], ["Ga", 0.0, 0.5, 0.38], ["Ga", 0.1667, 0.8333, 0.38], ["Ga", 0.0, 0.0, 0.38], ["Ga", 0.1667, 0.3333, 0.38], ["Ga", 0.3333, 0.6667, 0.38], ["Ga", 0.3333, 0.1667, 0.38], ["Ga", 0.5, 0.5, 0.38], ["Ga", 0.6667, 0.8333, 0.38], ["Ga", 0.5, 0.0, 0.38], ["Ga", 0.6667, 0.3333, 0.38], ["Ga", 0.8333, 0.6667, 0.38], ["Ga", 0.8333, 0.1667, 0.38], ["N", 0.1667, 0.6667, 0.3663], ["N", 0.3333, 1.0, 0.3663], ["N", 0.1667, 0.1667, 0.3663], ["N", 0.3333, 0.5, 0.3663], ["N", 0.5, 0.8333, 0.3663], ["N", 0.5, 0.3333, 0.3663], ["N", 0.6667, 0.6667, 0.3663], ["N", 0.8333, 1.0, 0.3663], ["N", 0.6667, 0.1667, 0.3663], ["N", 0.8333, 0.5, 0.3663], ["N", 0.0, 0.8333, 0.3663], ["N", 1.0, 0.3333, 0.3663], ["H", 0.3333, 1.0, 0.3443], ["H", 0.1667, 0.1667, 0.3443], ["H", 0.3333, 0.5, 0.3443], ["H", 0.5, 0.8333, 0.3443], ["H", 0.6667, 0.6667, 0.3443], ["H", 0.6667, 0.1667, 0.3443], ["H", 0.8333, 0.5, 0.3443], ["H", 0.0, 0.8333, 0.3443], ["H", 1.0, 0.3333, 0.3443], ["Ga", 0.9982, 0.4969, 0.0018], ["Ga", 0.1747, 0.8352, 0.0063], ["Ga", 0.0, 0.9953, 0.9993], ["Ga", 0.172, 0.3355, 0.9989], ["Ga", 0.3352, 0.6655, 0.0004], ["Ga", 0.3328, 0.1638, 0.0001], ["Ga", 0.498, 0.4954, 0.9958], ["Ga", 0.6666, 0.8259, 0.9985], ["Ga", 0.508, 0.0011, 0.0], ["Ga", 0.6594, 0.3272, 0.0007], ["Ga", 0.8354, 0.6655, 0.0014], ["Ga", 0.8385, 0.1592, 0.0012], ["N", 0.1664, 0.6618, 0.0148], ["N", 0.3449, 0.0063, 0.0153], ["N", 0.1658, 0.1653, 0.0127], ["N", 0.3365, 0.5, 0.0135], ["N", 0.503, 0.8327, 0.0129], ["N", 0.495, 0.3314, 0.0138], ["N", 0.6655, 0.6605, 0.0126], ["N", 0.8327, 0.9901, 0.0141], ["N", 0.6735, 0.1665, 0.014], ["N", 0.8302, 0.4959, 0.0135], ["N", 0.0017, 0.8292, 0.0153], ["N", 0.0023, 0.3316, 0.0134], ["Ga", 0.167, 0.6651, 0.0568], ["Ga", 0.3365, 0.0027, 0.057], ["Ga", 0.1665, 0.1667, 0.0554], ["Ga", 0.3344, 0.4996, 0.0554], ["Ga", 0.501, 0.8336, 0.0555], ["Ga", 0.4988, 0.3337, 0.0557], ["Ga", 0.6653, 0.6653, 0.0552], ["Ga", 0.8331, 0.9981, 0.0559], ["Ga", 0.6677, 0.1668, 0.056], ["Ga", 0.8326, 0.4994, 0.0561], ["Ga", 0.999, 0.8329, 0.0569], ["Ga", 0.0009, 0.3329, 0.0559], ["N", 0.0, 0.5, 0.0696], ["N", 0.1667, 0.8333, 0.0696], ["N", 0.0, 0.0, 0.0696], ["N", 0.1667, 0.3333, 0.0696], ["N", 0.3333, 0.6667, 0.0696], ["N", 0.3333, 0.1667, 0.0696], ["N", 0.5, 0.5, 0.0696], ["N", 0.6667, 0.8333, 0.0696], ["N", 0.5, 0.0, 0.0696], ["N", 0.6667, 0.3333, 0.0696], ["N", 0.8333, 0.6667, 0.0696], ["N", 0.8333, 0.1667, 0.0696], ["Ga", 0.0, 0.5, 0.1117], ["Ga", 0.1667, 0.8333, 0.1117], ["Ga", 0.0, 0.0, 0.1117], ["Ga", 0.1667, 0.3333, 0.1117], ["Ga", 0.3333, 0.6667, 0.1117], ["Ga", 0.3333, 0.1667, 0.1117], ["Ga", 0.5, 0.5, 0.1117], ["Ga", 0.6667, 0.8333, 0.1117], ["Ga", 0.5, 0.0, 0.1117], ["Ga", 0.6667, 0.3333, 0.1117], ["Ga", 0.8333, 0.6667, 0.1117], ["Ga", 0.8333, 0.1667, 0.1117], ["N", 0.1667, 0.6667, 0.1255], ["N", 0.3333, 1.0, 0.1255], ["N", 0.1667, 0.1667, 0.1255], ["N", 0.3333, 0.5, 0.1255], ["N", 0.5, 0.8333, 0.1255], ["N", 0.5, 0.3333, 0.1255], ["N", 0.6667, 0.6667, 0.1255], ["N", 0.8333, 1.0, 0.1255], ["N", 0.6667, 0.1667, 0.1255], ["N", 0.8333, 0.5, 0.1255], ["N", 0.0, 0.8333, 0.1255], ["N", 1.0, 0.3333, 0.1255], ["Ga", 0.1667, 0.6667, 0.1676], ["Ga", 0.3333, 1.0, 0.1676], ["Ga", 0.1667, 0.1667, 0.1676], ["Ga", 0.3333, 0.5, 0.1676], ["Ga", 0.5, 0.8333, 0.1676], ["Ga", 0.5, 0.3333, 0.1676], ["Ga", 0.6667, 0.6667, 0.1676], ["Ga", 0.8333, 1.0, 0.1676], ["Ga", 0.6667, 0.1667, 0.1676], ["Ga", 0.8333, 0.5, 0.1676], ["Ga", 0.0, 0.8333, 0.1676], ["Ga", 1.0, 0.3333, 0.1676], ["N", 0.0, 0.5, 0.1814], ["N", 0.1667, 0.8333, 0.1814], ["N", 0.0, 0.0, 0.1814], ["N", 0.1667, 0.3333, 0.1814], ["N", 0.3333, 0.6667, 0.1814], ["N", 0.3333, 0.1667, 0.1814], ["N", 0.5, 0.5, 0.1814], ["N", 0.6667, 0.8333, 0.1814], ["N", 0.5, 0.0, 0.1814], ["N", 0.6667, 0.3333, 0.1814], ["N", 0.8333, 0.6667, 0.1814], ["N", 0.8333, 0.1667, 0.1814], ["Ga", 0.0, 0.5, 0.2235], ["Ga", 0.1667, 0.8333, 0.2235], ["Ga", 0.0, 0.0, 0.2235], ["Ga", 0.1667, 0.3333, 0.2235], ["Ga", 0.3333, 0.6667, 0.2235], ["Ga", 0.3333, 0.1667, 0.2235], ["Ga", 0.5, 0.5, 0.2235], ["Ga", 0.6667, 0.8333, 0.2235], ["Ga", 0.5, 0.0, 0.2235], ["Ga", 0.6667, 0.3333, 0.2235], ["Ga", 0.8333, 0.6667, 0.2235], ["Ga", 0.8333, 0.1667, 0.2235], ["N", 0.1667, 0.6667, 0.2372], ["N", 0.3333, 1.0, 0.2372], ["N", 0.1667, 0.1667, 0.2372], ["N", 0.3333, 0.5, 0.2372], ["N", 0.5, 0.8333, 0.2372], ["N", 0.5, 0.3333, 0.2372], ["N", 0.6667, 0.6667, 0.2372], ["N", 0.8333, 1.0, 0.2372], ["N", 0.6667, 0.1667, 0.2372], ["N", 0.8333, 0.5, 0.2372], ["N", 0.0, 0.8333, 0.2372], ["N", 1.0, 0.3333, 0.2372], ["H", 0.3333, 1.0, 0.2592], ["H", 0.1667, 0.1667, 0.2592], ["H", 0.3333, 0.5, 0.2592], ["H", 0.5, 0.8333, 0.2592], ["H", 0.6667, 0.6667, 0.2592], ["H", 0.6667, 0.1667, 0.2592], ["H", 0.8333, 0.5, 0.2592], ["H", 0.0, 0.8333, 0.2592], ["H", 1.0, 0.3333, 0.2592], ["N", 0.8553, 0.6754, 0.853], ["O", 0.3717, 0.0894, 0.8601], ["O", 0.3493, 0.7594, 0.8661], ["Sc", 0.6798, 0.2109, 0.7184], ["Si", 0.6083, 0.1761, 0.9412], ["Sc", 0.5408, 0.7847, 0.8713], ["Sc", 0.8435, 0.3019, 0.8255], ["O", 0.8444, 0.6643, 0.9584], ["N", 0.2783, 0.2503, 0.839], ["Si", 0.7084, 0.7521, 0.657], ["Si", 0.2689, 0.6455, 0.7136], ["Sc", 0.1616, 0.5913, 0.8728], ["N", 0.2448, 0.7795, 0.7019], ["Sc", 0.1404, 0.201, 0.803], ["N", 0.5511, 0.6039, 0.647], ["O", 0.3547, 0.1782, 0.6429], ["O", 0.4016, 0.6611, 0.6929], ["Sc", 0.4658, 0.3975, 0.7087], ["Sc", 0.3304, 0.5547, 0.8179], ["N", 0.2893, 0.4091, 0.786], ["N", 0.9601, 0.1714, 0.8298], ["O", 0.3013, 0.65, 0.7479], ["N", 0.2441, 0.0096, 0.7343], ["N", 0.0661, 0.7583, 0.805], ["N", 0.6682, 0.2739, 0.8046], ["Sc", 0.6741, 0.4253, 0.7751], ["O", 0.6649, 0.4796, 0.9106], ["O", 0.962, 0.5074, 0.8386], ["O", 0.1813, 0.5603, 0.9139], ["O", 0.1174, 0.3015, 0.6428], ["O", 0.6755, 0.3205, 0.6427], ["O", 0.3218, 0.671, 0.9608], ["Sc", 0.5019, 0.153, 0.6636], ["N", 0.8474, 0.7312, 0.6467], ["Sc", 0.1632, 0.6942, 0.7753], ["Sc", 0.9572, 0.517, 0.7284], ["N", 0.026, 0.9577, 0.961], ["O", 0.5146, 0.993, 0.8351], ["Si", 0.3831, 0.3608, 0.765], ["Si", 0.4004, 0.5722, 0.6641], ["N", 0.4907, 0.6205, 0.9001], ["N", 0.0377, 0.724, 0.7422], ["Sc", 0.9949, 0.3171, 0.9419], ["Sc", 0.0028, 0.8463, 0.8818], ["O", 0.3529, 0.9715, 0.7879], ["Sc", 0.0965, 0.0875, 0.7331], ["N", 0.7392, 0.2608, 0.8655], ["O", 0.6705, 0.8193, 0.9581], ["O", 0.1741, 0.36, 0.9589], ["Sc", 0.4231, 0.4548, 0.8686], ["Si", 0.8264, 0.3473, 0.6549], ["Sc", 0.8, 0.464, 0.9388], ["O", 0.7424, 0.0285, 0.7967], ["N", 0.1379, 0.8109, 0.6424], ["O", 0.992, 0.4997, 0.9602], ["O", 0.8287, 0.1981, 0.6471], ["Si", 0.9398, 0.8144, 0.9401], ["N", 0.0962, 0.0492, 0.8754], ["N", 0.093, 0.835, 0.9232], ["O", 0.9633, 0.4745, 0.6412], ["Sc", 0.7232, 0.0024, 0.6781], ["Si", 0.2949, 0.0594, 0.7692], ["O", 0.7139, 0.8176, 0.6885], ["O", 0.9065, 0.9371, 0.7461], ["Sc", 0.1575, 0.4186, 0.7524], ["O", 0.5729, 0.4209, 0.8478], ["O", 0.8405, 0.8062, 0.9135], ["O", 0.8411, 0.1423, 0.71], ["Sc", 0.5506, 0.0763, 0.8759], ["O", 0.9815, 0.284, 0.8961], ["Sc", 0.7255, 0.7055, 0.8259], ["O", 0.7056, 0.885, 0.6394], ["Si", 0.1499, 0.8471, 0.718], ["Sc", 0.4541, 0.3096, 0.9318], ["Sc", 0.7463, 0.4748, 0.8704], ["O", 0.7615, 0.3989, 0.7414], ["O", 0.3145, 0.6263, 0.6424], ["O", 0.0884, 0.1716, 0.6953], ["O", 0.7651, 0.6245, 0.7901], ["O", 0.045, 0.0012, 0.6434], ["O", 0.9059, 0.4779, 0.899], ["Sc", 0.3341, 0.5287, 0.9346], ["Sc", 0.3032, 0.8608, 0.8322], ["O", 0.5677, 0.0313, 0.9596], ["Si", 0.2708, 0.156, 0.8706], ["O", 0.8448, 0.3658, 0.6893], ["O", 0.1173, 0.7546, 0.8604], ["O", 0.3442, 0.4127, 0.6763], ["O", 0.2254, 0.8628, 0.9676], ["Sc", 0.8267, 0.0623, 0.7529], ["N", 0.7715, 0.2414, 0.9268], ["N", 0.3324, 0.2864, 0.8967], ["O", 0.5263, 0.2672, 0.6996], ["O", 0.648, 0.087, 0.7514], ["O", 0.5138, 0.6315, 0.8371], ["O", 0.8773, 0.1377, 0.9626], ["O", 0.5892, 0.0641, 0.6877], ["O", 0.0297, 0.2077, 0.7613], ["Sc", 0.1964, 0.1971, 0.6604], ["O", 0.6167, 0.959, 0.8983], ["O", 0.308, 0.1259, 0.9579], ["O", 0.0583, 0.877, 0.692], ["N", 0.4833, 0.49, 0.9553], ["O", 0.8784, 0.897, 0.8077], ["O", 0.0324, 0.4863, 0.7673], ["O", 0.2205, 0.4591, 0.8548], ["Sc", 0.9494, 0.8112, 0.7757], ["Si", 0.1802, 0.9664, 0.9504], ["Sc", 0.4658, 0.2431, 0.8255], ["Sc", 0.0176, 0.3027, 0.6854], ["Sc", 0.5786, 0.0661, 0.7922], ["Si", 0.844, 0.3056, 0.8943], ["O", 0.7288, 0.8919, 0.8472], ["Sc", 0.0868, 0.232, 0.8658], ["Si", 0.8302, 0.0021, 0.8225], ["O", 0.535, 0.4722, 0.7504], ["O", 0.1437, 0.0406, 0.7814], ["Si", 0.0199, 0.8474, 0.6572], ["O", 0.287, 0.7, 0.8091], ["O", 0.4552, 0.9724, 0.6407], ["N", 0.6259, 0.3125, 0.9608], ["O", 0.2906, 0.3067, 0.7346], ["Sc", 0.6374, 0.6446, 0.929], ["Sc", 0.1618, 0.6817, 0.9427], ["N", 0.412, 0.2344, 0.7793], ["Sc", 0.2975, 0.7988, 0.6595], ["Sc", 0.7103, 0.9909, 0.9371], ["O", 0.4992, 0.1467, 0.915], ["N", 0.1231, 0.4781, 0.71], ["Si", 0.9911, 0.6715, 0.835]]}, "structure_after_r2scan": {"lattice_angstrom": [[9.567, 5.524, 0.0], [-9.567, 5.524, 0.0], [0.0, 0.0, 46.491]], "sites_fractional": [["Ga", 0.9969, 0.5032, 0.6032], ["Ga", 0.1618, 0.8339, 0.6035], ["Ga", 0.0023, 1.0, 0.6034], ["Ga", 0.1572, 0.3318, 0.604], ["Ga", 0.3299, 0.6586, 0.6018], ["Ga", 0.3347, 0.1687, 0.6029], ["Ga", 0.5082, 0.516, 0.6071], ["Ga", 0.6694, 0.8425, 0.601], ["Ga", 0.49, 0.9939, 0.6025], ["Ga", 0.665, 0.3353, 0.6018], ["Ga", 0.8345, 0.6758, 0.6064], ["Ga", 0.8335, 0.1705, 0.6051], ["N", 0.1664, 0.666, 0.5897], ["N", 0.3288, 0.0012, 0.5885], ["N", 0.167, 0.1692, 0.5902], ["N", 0.3325, 0.4936, 0.5905], ["N", 0.4959, 0.83, 0.5893], ["N", 0.5014, 0.3426, 0.5912], ["N", 0.6697, 0.6737, 0.5895], ["N", 0.8401, 0.0102, 0.5898], ["N", 0.663, 0.1637, 0.5903], ["N", 0.8304, 0.5064, 0.5903], ["N", 0.9971, 0.8343, 0.5886], ["N", 0.9951, 0.3354, 0.5893], ["Ga", 0.1665, 0.6668, 0.5477], ["Ga", 0.3322, 0.9999, 0.5473], ["Ga", 0.1667, 0.1669, 0.5481], ["Ga", 0.3338, 0.4983, 0.5482], ["Ga", 0.4994, 0.8329, 0.5473], ["Ga", 0.5001, 0.3355, 0.5484], ["Ga", 0.6676, 0.6666, 0.548], ["Ga", 0.8356, 0.0025, 0.5477], ["Ga", 0.6667, 0.166, 0.5479], ["Ga", 0.8335, 0.5023, 0.5481], ["Ga", 0.9991, 0.8329, 0.5476], ["Ga", 0.9993, 0.3334, 0.5477], ["N", 0.0, 0.5, 0.5339], ["N", 0.1667, 0.8333, 0.5339], ["N", 0.0, 0.0, 0.5339], ["N", 0.1667, 0.3333, 0.5339], ["N", 0.3333, 0.6667, 0.5339], ["N", 0.3333, 0.1667, 0.5339], ["N", 0.5, 0.5, 0.5339], ["N", 0.6667, 0.8333, 0.5339], ["N", 0.5, 0.0, 0.5339], ["N", 0.6667, 0.3333, 0.5339], ["N", 0.8333, 0.6667, 0.5339], ["N", 0.8333, 0.1667, 0.5339], ["Ga", 0.0, 0.5, 0.4918], ["Ga", 0.1667, 0.8333, 0.4918], ["Ga", 0.0, 0.0, 0.4918], ["Ga", 0.1667, 0.3333, 0.4918], ["Ga", 0.3333, 0.6667, 0.4918], ["Ga", 0.3333, 0.1667, 0.4918], ["Ga", 0.5, 0.5, 0.4918], ["Ga", 0.6667, 0.8333, 0.4918], ["Ga", 0.5, 0.0, 0.4918], ["Ga", 0.6667, 0.3333, 0.4918], ["Ga", 0.8333, 0.6667, 0.4918], ["Ga", 0.8333, 0.1667, 0.4918], ["N", 0.1667, 0.6667, 0.478], ["N", 0.3333, 1.0, 0.478], ["N", 0.1667, 0.1667, 0.478], ["N", 0.3333, 0.5, 0.478], ["N", 0.5, 0.8333, 0.478], ["N", 0.5, 0.3333, 0.478], ["N", 0.6667, 0.6667, 0.478], ["N", 0.8333, 1.0, 0.478], ["N", 0.6667, 0.1667, 0.478], ["N", 0.8333, 0.5, 0.478], ["N", 0.0, 0.8333, 0.478], ["N", 1.0, 0.3333, 0.478], ["Ga", 0.1667, 0.6667, 0.4359], ["Ga", 0.3333, 1.0, 0.4359], ["Ga", 0.1667, 0.1667, 0.4359], ["Ga", 0.3333, 0.5, 0.4359], ["Ga", 0.5, 0.8333, 0.4359], ["Ga", 0.5, 0.3333, 0.4359], ["Ga", 0.6667, 0.6667, 0.4359], ["Ga", 0.8333, 1.0, 0.4359], ["Ga", 0.6667, 0.1667, 0.4359], ["Ga", 0.8333, 0.5, 0.4359], ["Ga", 0.0, 0.8333, 0.4359], ["Ga", 1.0, 0.3333, 0.4359], ["N", 0.0, 0.5, 0.4221], ["N", 0.1667, 0.8333, 0.4221], ["N", 0.0, 0.0, 0.4221], ["N", 0.1667, 0.3333, 0.4221], ["N", 0.3333, 0.6667, 0.4221], ["N", 0.3333, 0.1667, 0.4221], ["N", 0.5, 0.5, 0.4221], ["N", 0.6667, 0.8333, 0.4221], ["N", 0.5, 0.0, 0.4221], ["N", 0.6667, 0.3333, 0.4221], ["N", 0.8333, 0.6667, 0.4221], ["N", 0.8333, 0.1667, 0.4221], ["Ga", 0.0, 0.5, 0.38], ["Ga", 0.1667, 0.8333, 0.38], ["Ga", 0.0, 0.0, 0.38], ["Ga", 0.1667, 0.3333, 0.38], ["Ga", 0.3333, 0.6667, 0.38], ["Ga", 0.3333, 0.1667, 0.38], ["Ga", 0.5, 0.5, 0.38], ["Ga", 0.6667, 0.8333, 0.38], ["Ga", 0.5, 0.0, 0.38], ["Ga", 0.6667, 0.3333, 0.38], ["Ga", 0.8333, 0.6667, 0.38], ["Ga", 0.8333, 0.1667, 0.38], ["N", 0.1667, 0.6667, 0.3663], ["N", 0.3333, 1.0, 0.3663], ["N", 0.1667, 0.1667, 0.3663], ["N", 0.3333, 0.5, 0.3663], ["N", 0.5, 0.8333, 0.3663], ["N", 0.5, 0.3333, 0.3663], ["N", 0.6667, 0.6667, 0.3663], ["N", 0.8333, 1.0, 0.3663], ["N", 0.6667, 0.1667, 0.3663], ["N", 0.8333, 0.5, 0.3663], ["N", 0.0, 0.8333, 0.3663], ["N", 1.0, 0.3333, 0.3663], ["H", 0.3333, 1.0, 0.3443], ["H", 0.1667, 0.1667, 0.3443], ["H", 0.3333, 0.5, 0.3443], ["H", 0.5, 0.8333, 0.3443], ["H", 0.6667, 0.6667, 0.3443], ["H", 0.6667, 0.1667, 0.3443], ["H", 0.8333, 0.5, 0.3443], ["H", 0.0, 0.8333, 0.3443], ["H", 1.0, 0.3333, 0.3443], ["Ga", 0.9976, 0.4972, 0.0013], ["Ga", 0.1743, 0.8352, 0.0059], ["Ga", 0.0001, 0.9961, 0.9991], ["Ga", 0.171, 0.3357, 0.9986], ["Ga", 0.3346, 0.6659, 0.9999], ["Ga", 0.3325, 0.1639, 0.9996], ["Ga", 0.4973, 0.4958, 0.9955], ["Ga", 0.6667, 0.8271, 0.9981], ["Ga", 0.508, 0.0018, 0.9997], ["Ga", 0.6591, 0.3276, 0.0004], ["Ga", 0.8355, 0.6663, 0.0009], ["Ga", 0.8383, 0.1601, 0.0007], ["N", 0.1661, 0.6621, 0.0147], ["N", 0.3446, 0.0064, 0.0151], ["N", 0.1661, 0.1659, 0.0127], ["N", 0.3357, 0.5006, 0.0133], ["N", 0.5027, 0.8332, 0.0127], ["N", 0.4944, 0.3314, 0.0137], ["N", 0.6659, 0.6616, 0.0125], ["N", 0.8329, 0.9913, 0.0139], ["N", 0.6734, 0.1669, 0.0139], ["N", 0.83, 0.4967, 0.0134], ["N", 0.0018, 0.8296, 0.0153], ["N", 0.002, 0.3323, 0.0134], ["Ga", 0.1669, 0.665, 0.0566], ["Ga", 0.3367, 0.003, 0.0567], ["Ga", 0.1667, 0.1669, 0.0551], ["Ga", 0.3342, 0.4997, 0.0551], ["Ga", 0.5008, 0.8336, 0.0553], ["Ga", 0.4986, 0.3338, 0.0553], ["Ga", 0.6654, 0.6655, 0.0549], ["Ga", 0.833, 0.9981, 0.0556], ["Ga", 0.6678, 0.1669, 0.0557], ["Ga", 0.8325, 0.4996, 0.0558], ["Ga", 0.9989, 0.8329, 0.0566], ["Ga", 0.0007, 0.3329, 0.0556], ["N", 0.0, 0.5, 0.0696], ["N", 0.1667, 0.8333, 0.0696], ["N", 0.0, 0.0, 0.0696], ["N", 0.1667, 0.3333, 0.0696], ["N", 0.3333, 0.6667, 0.0696], ["N", 0.3333, 0.1667, 0.0696], ["N", 0.5, 0.5, 0.0696], ["N", 0.6667, 0.8333, 0.0696], ["N", 0.5, 0.0, 0.0696], ["N", 0.6667, 0.3333, 0.0696], ["N", 0.8333, 0.6667, 0.0696], ["N", 0.8333, 0.1667, 0.0696], ["Ga", 0.0, 0.5, 0.1117], ["Ga", 0.1667, 0.8333, 0.1117], ["Ga", 0.0, 0.0, 0.1117], ["Ga", 0.1667, 0.3333, 0.1117], ["Ga", 0.3333, 0.6667, 0.1117], ["Ga", 0.3333, 0.1667, 0.1117], ["Ga", 0.5, 0.5, 0.1117], ["Ga", 0.6667, 0.8333, 0.1117], ["Ga", 0.5, 0.0, 0.1117], ["Ga", 0.6667, 0.3333, 0.1117], ["Ga", 0.8333, 0.6667, 0.1117], ["Ga", 0.8333, 0.1667, 0.1117], ["N", 0.1667, 0.6667, 0.1255], ["N", 0.3333, 1.0, 0.1255], ["N", 0.1667, 0.1667, 0.1255], ["N", 0.3333, 0.5, 0.1255], ["N", 0.5, 0.8333, 0.1255], ["N", 0.5, 0.3333, 0.1255], ["N", 0.6667, 0.6667, 0.1255], ["N", 0.8333, 1.0, 0.1255], ["N", 0.6667, 0.1667, 0.1255], ["N", 0.8333, 0.5, 0.1255], ["N", 0.0, 0.8333, 0.1255], ["N", 1.0, 0.3333, 0.1255], ["Ga", 0.1667, 0.6667, 0.1676], ["Ga", 0.3333, 1.0, 0.1676], ["Ga", 0.1667, 0.1667, 0.1676], ["Ga", 0.3333, 0.5, 0.1676], ["Ga", 0.5, 0.8333, 0.1676], ["Ga", 0.5, 0.3333, 0.1676], ["Ga", 0.6667, 0.6667, 0.1676], ["Ga", 0.8333, 1.0, 0.1676], ["Ga", 0.6667, 0.1667, 0.1676], ["Ga", 0.8333, 0.5, 0.1676], ["Ga", 0.0, 0.8333, 0.1676], ["Ga", 1.0, 0.3333, 0.1676], ["N", 0.0, 0.5, 0.1814], ["N", 0.1667, 0.8333, 0.1814], ["N", 0.0, 0.0, 0.1814], ["N", 0.1667, 0.3333, 0.1814], ["N", 0.3333, 0.6667, 0.1814], ["N", 0.3333, 0.1667, 0.1814], ["N", 0.5, 0.5, 0.1814], ["N", 0.6667, 0.8333, 0.1814], ["N", 0.5, 0.0, 0.1814], ["N", 0.6667, 0.3333, 0.1814], ["N", 0.8333, 0.6667, 0.1814], ["N", 0.8333, 0.1667, 0.1814], ["Ga", 0.0, 0.5, 0.2235], ["Ga", 0.1667, 0.8333, 0.2235], ["Ga", 0.0, 0.0, 0.2235], ["Ga", 0.1667, 0.3333, 0.2235], ["Ga", 0.3333, 0.6667, 0.2235], ["Ga", 0.3333, 0.1667, 0.2235], ["Ga", 0.5, 0.5, 0.2235], ["Ga", 0.6667, 0.8333, 0.2235], ["Ga", 0.5, 0.0, 0.2235], ["Ga", 0.6667, 0.3333, 0.2235], ["Ga", 0.8333, 0.6667, 0.2235], ["Ga", 0.8333, 0.1667, 0.2235], ["N", 0.1667, 0.6667, 0.2372], ["N", 0.3333, 1.0, 0.2372], ["N", 0.1667, 0.1667, 0.2372], ["N", 0.3333, 0.5, 0.2372], ["N", 0.5, 0.8333, 0.2372], ["N", 0.5, 0.3333, 0.2372], ["N", 0.6667, 0.6667, 0.2372], ["N", 0.8333, 1.0, 0.2372], ["N", 0.6667, 0.1667, 0.2372], ["N", 0.8333, 0.5, 0.2372], ["N", 0.0, 0.8333, 0.2372], ["N", 1.0, 0.3333, 0.2372], ["H", 0.3333, 1.0, 0.2592], ["H", 0.1667, 0.1667, 0.2592], ["H", 0.3333, 0.5, 0.2592], ["H", 0.5, 0.8333, 0.2592], ["H", 0.6667, 0.6667, 0.2592], ["H", 0.6667, 0.1667, 0.2592], ["H", 0.8333, 0.5, 0.2592], ["H", 0.0, 0.8333, 0.2592], ["H", 1.0, 0.3333, 0.2592], ["N", 0.8466, 0.6744, 0.8526], ["O", 0.3649, 0.0871, 0.8602], ["O", 0.3386, 0.7551, 0.8666], ["Sc", 0.6671, 0.1993, 0.719], ["Si", 0.6064, 0.1759, 0.9411], ["Sc", 0.5318, 0.7838, 0.8709], ["Sc", 0.8326, 0.2968, 0.8247], ["O", 0.8433, 0.6646, 0.9583], ["N", 0.2719, 0.249, 0.8392], ["Si", 0.6982, 0.7444, 0.6573], ["Si", 0.2541, 0.6368, 0.7136], ["Sc", 0.1515, 0.5857, 0.8726], ["N", 0.23, 0.7704, 0.7018], ["Sc", 0.132, 0.1945, 0.8026], ["N", 0.5407, 0.5985, 0.6468], ["O", 0.3465, 0.1726, 0.6428], ["O", 0.3865, 0.6544, 0.6924], ["Sc", 0.4549, 0.3899, 0.709], ["Sc", 0.3208, 0.5519, 0.8177], ["N", 0.2786, 0.4059, 0.7858], ["N", 0.9565, 0.1691, 0.8298], ["O", 0.2862, 0.6417, 0.7478], ["N", 0.2336, 0.0019, 0.7346], ["N", 0.0554, 0.7555, 0.8048], ["N", 0.6572, 0.2704, 0.8046], ["Sc", 0.661, 0.4197, 0.7747], ["O", 0.6626, 0.4794, 0.9104], ["O", 0.9493, 0.5035, 0.8383], ["O", 0.173, 0.5525, 0.914], ["O", 0.1093, 0.294, 0.6425], ["O", 0.6652, 0.3109, 0.6427], ["O", 0.3173, 0.6686, 0.9606], ["Sc", 0.4911, 0.1444, 0.6641], ["N", 0.8385, 0.7253, 0.6469], ["Sc", 0.1477, 0.6848, 0.7755], ["Sc", 0.9431, 0.5096, 0.7282], ["N", 0.0242, 0.9572, 0.961], ["O", 0.506, 0.9855, 0.8356], ["Si", 0.3712, 0.3568, 0.7647], ["Si", 0.3893, 0.5648, 0.6641], ["N", 0.4855, 0.6194, 0.9002], ["N", 0.0241, 0.7164, 0.7422], ["Sc", 0.9941, 0.3199, 0.9406], ["Sc", 0.998, 0.8453, 0.8813], ["O", 0.3437, 0.9716, 0.7892], ["Sc", 0.0851, 0.0801, 0.7333], ["N", 0.7318, 0.2572, 0.8651], ["O", 0.6717, 0.8219, 0.958], ["O", 0.1697, 0.3592, 0.959], ["Sc", 0.4171, 0.453, 0.8681], ["Si", 0.8157, 0.3379, 0.6551], ["Sc", 0.7973, 0.4628, 0.9378], ["O", 0.7377, 0.0354, 0.7979], ["N", 0.1294, 0.8039, 0.6427], ["O", 0.9899, 0.5001, 0.9601], ["O", 0.8199, 0.1898, 0.6473], ["Si", 0.9374, 0.8149, 0.9398], ["N", 0.0911, 0.0481, 0.8759], ["N", 0.0903, 0.8352, 0.923], ["O", 0.953, 0.4651, 0.6414], ["Sc", 0.7135, 0.9936, 0.6789], ["Si", 0.2847, 0.0552, 0.7693], ["O", 0.6995, 0.8059, 0.6888], ["O", 0.8951, 0.9297, 0.7458], ["Sc", 0.1429, 0.4098, 0.7526], ["O", 0.5653, 0.4171, 0.848], ["O", 0.8376, 0.8063, 0.9134], ["O", 0.8288, 0.1336, 0.7106], ["Sc", 0.5432, 0.0738, 0.8756], ["O", 0.975, 0.2802, 0.8954], ["Sc", 0.7151, 0.7044, 0.8255], ["O", 0.6989, 0.8796, 0.6397], ["Si", 0.1381, 0.8404, 0.7183], ["Sc", 0.4529, 0.3094, 0.931], ["Sc", 0.7409, 0.4716, 0.8694], ["O", 0.7469, 0.3895, 0.7412], ["O", 0.3032, 0.6168, 0.642], ["O", 0.0764, 0.1634, 0.6952], ["O", 0.7512, 0.6204, 0.7898], ["O", 0.0375, 0.9948, 0.6433], ["O", 0.9026, 0.4755, 0.8985], ["Sc", 0.3305, 0.527, 0.9343], ["Sc", 0.2935, 0.8564, 0.8324], ["O", 0.5676, 0.0318, 0.9596], ["Si", 0.2648, 0.1542, 0.8706], ["O", 0.8315, 0.3554, 0.6894], ["O", 0.1077, 0.7498, 0.8602], ["O", 0.3344, 0.4061, 0.6764], ["O", 0.223, 0.8616, 0.9674], ["Sc", 0.8151, 0.0534, 0.7536], ["N", 0.7682, 0.2414, 0.9263], ["N", 0.3293, 0.2853, 0.8966], ["O", 0.5129, 0.2577, 0.6997], ["O", 0.6338, 0.0741, 0.7517], ["O", 0.505, 0.6298, 0.8371], ["O", 0.8747, 0.1408, 0.9622], ["O", 0.5781, 0.0543, 0.6877], ["O", 0.0178, 0.199, 0.7616], ["Sc", 0.1874, 0.1902, 0.6609], ["O", 0.6087, 0.9566, 0.8985], ["O", 0.3058, 0.1253, 0.9579], ["O", 0.0496, 0.8729, 0.692], ["N", 0.4808, 0.49, 0.9552], ["O", 0.8666, 0.8953, 0.8066], ["O", 0.0175, 0.4778, 0.7673], ["O", 0.2138, 0.4567, 0.855], ["Sc", 0.9341, 0.8024, 0.7752], ["Si", 0.1778, 0.9654, 0.95], ["Sc", 0.4569, 0.2402, 0.8254], ["Sc", 0.0053, 0.2937, 0.6855], ["Sc", 0.5676, 0.0606, 0.7925], ["Si", 0.8384, 0.3028, 0.8934], ["O", 0.7228, 0.8906, 0.8473], ["Sc", 0.0823, 0.2318, 0.8654], ["Si", 0.8241, 0.0016, 0.8227], ["O", 0.5227, 0.4675, 0.7499], ["O", 0.1328, 0.0344, 0.7811], ["Si", 0.0116, 0.8412, 0.6574], ["O", 0.2743, 0.6948, 0.8092], ["O", 0.444, 0.9628, 0.6408], ["N", 0.6244, 0.3124, 0.9608], ["O", 0.2788, 0.2996, 0.7345], ["Sc", 0.6347, 0.6436, 0.9282], ["Sc", 0.1592, 0.6805, 0.9417], ["N", 0.4004, 0.2313, 0.7791], ["Sc", 0.2871, 0.7876, 0.6601], ["Sc", 0.7091, 0.9912, 0.9362], ["O", 0.4964, 0.1458, 0.9152], ["N", 0.1095, 0.469, 0.7101], ["Si", 0.9809, 0.6687, 0.8348]]}, "definitions": "The barrier for holes is the channel's valence edge less the insulator's, and that for electrons is the insulator's conduction edge less the channel's. By our own rule, the glass's valence edge passes over one filled level for every 20 anions, which in oxides usually puts it 0.2 to 0.7 eV under the highest, and with nitrogen can put it further. Its conduction edge passes over up to as many empty levels that are spread over fewer than ten atoms.", "run_times": ["r²SCAN and HSE06 on the channel's crystal (4 atoms): 11 s on 16 vCPUs (Intel Xeon).", "melt, quench and vibrations of the glass with PET-MAD, 6 runs (112 atoms): 2,162 to 3,816 s each on 4 vCPUs (AMD EPYC).", "r²SCAN relaxation of the glass in the DFT code, 6 runs (112 atoms): 128 to 988 s each on 16 vCPUs (AMD EPYC, Intel Xeon).", "levels of the glass in the DFT code, once with HSE06 and twice with dielectric-dependent PBE0, 6 runs (112 atoms): 221 to 437 s each on 16 vCPUs (AMD EPYC).", "melt and quench of the insulator on the channel with PET-MAD, 10 runs (298 atoms): 1,197 to 2,655 s each on 16 vCPUs (AMD EPYC, Intel Xeon).", "r²SCAN relaxation of the stack in the DFT code, 10 runs (388 atoms): 313 to 947 s each on 16 vCPUs (AMD EPYC, Intel Xeon)."]}